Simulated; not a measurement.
{"formula": "Co3Al", "space_group": "Cmcm", "property": "magnetic moments under pressure", "method": {"name": "r²SCAN, from cells of slightly less and more volume with the shape and atoms relaxed, at 0 K", "program": "dft", "known_error": "In our tests of r²SCAN on three strongly magnetic metals, the net moment's fall with pressure was within 12% of the measured one in two of them, but three times too small in YFe₂, and in 29 crystals whose d ln m/d ln V was 1 or more, another meta-GGA found no magnetic order in half, and typically differed by a factor of two in the rest."}, "notes": ["The remaining notes are on the crystal's structure and ground state.", "r²SCAN puts the magnetic metals Cr, Fe and Co too low in energy beside many of their compounds, so one that has been made can seem unstable, most of all where that element is among its competing phases.", "r²SCAN can give a metal moments that are too large, or that the real one lacks, and can choose the wrong order."], "values": {"log_moment_slope_with_log_volume": 0.74, "hydrostatic_bulk_modulus_GPa": 174}, "structure": {"cell": {"a": 5.653, "b": 8.009, "c": 4.02}, "sites": [["Co", "4c", 0, 0.1286, 0.25], ["Co", "8g", 0.2434, 0.8774, 0.25], ["Al", "4c", 0, 0.6261, 0.25]], "relaxed_in": "r²SCAN", "starting_structure": "a calculated one from the Open Quantum Materials Database"}, "ground_state": {"method": "r²SCAN", "program": "dft", "energy_above_hull_meV_per_atom": 37, "magnetic_order": "ferromagnetic"}, "notes_on_the_results": {"notes": ["With 2% less and more volume (steps of 0.02 in ln V), and the shape and atoms relaxed, in the same magnetic order, the pressure changes by +3.64 and −3.34 GPa, which is a bulk modulus of 174 GPa. Each 1% of volume changes a by 0.33%, b by 0.35% and c by 0.32%.", "The integral of the spin density's size, which is 1.44 μB per atom, changes by −1.51% when squeezed and by +1.45% when stretched, so d ln m/d ln V is 0.74. The net moment changes by −0.084 and +0.080 μB per formula unit.", "The remaining notes are on the crystal's structure and ground state.", "The crystal's relaxation began in space group P6_3/mmc with 8 atoms in the primitive cell, and didn't keep that symmetry."]}, "run_times": {"this_property": ["r²SCAN relaxation in a fixed cell, 8 runs (16 atoms, 490 k-points, spin-polarised): from 33 s (1 step) to 99 s (3 steps) on 16 vCPUs, summing to 9.3 min."]}}